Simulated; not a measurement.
{"film": "amorphous In–Ga–Zn oxide (In:Ga:Zn = 1:4:1)", "defect": "an oxygen vacancy", "method": "Plane-wave PAW DFT in VASP 6.6.1, with the potentials In_d, Ga_d_GW, Zn, O and H, at 450 eV, in a periodic amorphous cell of about 72 metal atoms, made self-consistent at the one k-point (¼, ¼, ¼). Each run begins with a rough one in PBEsol, which in a charged cell gives a BRMIX warning, as it starts from neutral atoms. Every run is a single point at a structure that r²SCAN relaxed in our DFT code, in a cell that a learned potential had quenched. A defect's structure is a minimum from a search about one site. It needn't be the lowest there, nor its charge the stable one. The cell has one defect for about 100 O, and a uniform background cancels any charge. Its O are matched to the perfect film's by the least movement, which also names any vacant site, and a distance from the defect is from the nearest of that site and its H. r²SCAN and LAK are meta-GGAs, and HSE06 is a screened hybrid. A shift is a core electron's binding energy, as XPS sees it, less its element's mean in the perfect cell. An initial-state shift has no hole, and is that of the depth of r²SCAN's 1s level, for the metals too. A shift with the hole comes from the cost in total energy of taking an electron from one atom's O 1s, In 3d, Ga 2p or Zn 2p shell and out of the cell, while the valence electrons relax, without spin, and the atoms and the other core electrons are held. That cost less the 1s level's depth is set against its mean over eight O, or two atoms of that metal, drawn at random from the perfect cell, and the difference is added to the initial-state shift. A defect's cell is aligned with the perfect one on the levels of the half of the atoms that lie furthest from the defect. The atoms described are any hydroxyl's O, the nearest metal to any H on metal and, where electrons are trapped, the nearby metal or pair of metals whose spheres gain most s electrons in r²SCAN. Beside an H, those must also match the metals that hold the electrons in our DFT code. If that leaves no O or no metal, the most changed one is added, which is that within 4 Å whose 1s level the defect moves most, up or down. In, Ga and Zn count as bonded to O within 2.65, 2.35 and 2.5 Å, and to H within 2.45, 2.2 and 2.25, and H to O within 1.3.", "film's_making": "The film is modelled by 8 cubic, periodic and stoichiometric cells of 174 atoms, with no surface and no hydrogen of their own. A learned potential cooled each from a melt, at 10 K/ps from 1,900 to 700 K, at no pressure. r²SCAN relaxed the cells to zero pressure, though a cube keeps a shear stress of about 1 GPa, and aged them: it put a vacancy (neutral, and +2) or a proton at each O, or a hydride beside each metal atom, relaxed, undid that and relaxed again, and kept any form that was over 0.04 eV lower with no O–O or metal–metal bond. A wider search can still find lower ones. A sputtered or ALD film isn't made so, and its structure may differ.", "known_errors": "An initial-state shift can have the wrong sign beside a defect: in our first 450 or so defects, r²SCAN's hole added 0.4 to 1.0 eV at a hydroxyl, and took 0.3 to 1.0 eV from a metal with trapped electrons, 0.2 ± 0.1 from a hydride's metal and 0.1 ± 0.2 from an O beside a vacancy. Beside a charged defect that was alone, with no free carriers, the shifts would be roughly 0.2 eV higher for each positive charge and lower for each negative one, which can be 100% of them, and that isn't added. The few drawn atoms leave the zero of the shifts with a hole unsure by about 0.04 eV, or 8% of a shift of 0.5 eV. In five defects' cells, a cutoff of 600 eV or four k-points moved r²SCAN's shifts by at most 0.01 eV, or 2% of their mean size. Between gases, such shifts were within about 5% of those of PySCF with all electrons, though each metal had only two or three gases. No larger cell was tried, and no second code has repeated a film.", "lab_check": "Against hydroxyls' measured O 1s shifts in eight crystalline hydroxides and oxyhydroxides, r²SCAN's were 14% (0.16 eV) off on average, mostly too small, which passes our bar of 25%. LAK's and HSE06's were 12% off. In amorphous InGaZnO₄, ZnGa₂O₄ and ZnAl₂O₄, seven separations of O 1s from a metal's line, less the same in that metal's own oxide, were 92% (0.23 eV) off in r²SCAN, which misses that bar, though the sources themselves scatter by 0.1 to 0.3 eV. The shifts of metal–metal bonds in GaSe and InSe had the right sign and were 33% too small, but are too few for a test. No shift at a vacancy or a hydride was checked.", "series": "XPS shifts: oxygen vacancies in amorphous In–Ga–Zn oxide (In:Ga:Zn = 1:4:1)", "cell": {"name": "cell 1, site 95", "atoms_with_no_defect": "In12 Ga48 Zn12 O102", "side_Å": 12.91, "film's_density_g/cm³": 5.53}, "charge": "0", "metals_about_the_vacant_site_in_the_perfect_film": "Ga3", "atoms_within_4_Å_of_the_defect_or_described_below,_by_their_numbers_in_this_cell,_xyz_in_Å": "the vacant site: 0.00 0.00 0.00; Ga 50: 0.51 -0.07 -1.33; Ga 44: -1.07 1.20 0.16; Ga 18: 1.47 -0.17 1.52; O 152: 1.97 -0.80 -0.08; O 167: -0.06 -1.87 -1.59; O 149: 1.67 1.75 1.18; O 166: -0.94 1.59 2.08; Ga 37: -0.59 -2.77 -0.07; O 89: -2.80 0.58 -0.03; O 150: 1.89 1.38 -1.80; O 122: 0.28 -0.90 2.81; O 154: -1.92 -2.20 1.05; O 136: -0.12 0.41 -3.15; O 111: -1.12 3.02 -0.20; Ga 29: 2.18 2.60 -0.46; O 102: 0.86 -3.32 0.97; Ga 27: 0.62 2.49 2.52; Ga 53: 3.36 -1.90 -0.63; Ga 15: -1.86 -0.16 -3.46; O 88: 2.81 -0.48 2.79; In 9: -1.70 -1.85 3.11", "atoms": [{"line": "O 1s of atom 111", "is": "the most changed O within 4 Å", "neighbours_(and_how_many_O_each_metal_has)": "Ga at 1.85 Å (3 O), Zn at 1.95 Å (4 O), In at 2.06 Å (6 O)", "from_the_defect_Å": 3.23, "in_the_perfect_film": "Ga at 1.85 Å (4 O), Zn at 2.01 Å (4 O), In at 2.13 Å (6 O), Zn at 2.28 Å (4 O)", "moved_from_there_Å": 0.26, "initial-state_shift_in_r²SCAN_eV": -0.94, "of_which_the_change_from_the_perfect_film_eV": -0.8, "shift_with_the_hole_eV": {"r²SCAN": -1.14, "LAK": -1.18, "HSE06": -1.2}}, {"line": "Ga 2p of atom 50", "is": "a metal with a share of the trapped electrons", "neighbours": "O at 1.91, 1.99, 2.05 and 2.06 Å; nearest metal Ga at 2.51 Å", "from_the_defect_Å": 1.42, "in_the_perfect_film": "O at 1.91, 1.93, 1.94, 1.98, 2.08 and 2.16 Å; nearest metal Ga at 2.89 Å", "moved_from_there_Å": 0.61, "s_electrons_gained_in_r²SCAN": 0.11, "initial-state_shift_in_r²SCAN_eV": 0.03, "of_which_the_change_from_the_perfect_film_eV": 0.36, "shift_with_the_hole_eV": {"r²SCAN": -0.4, "LAK": -0.41, "HSE06": -0.43}}, {"line": "Ga 2p of atom 44", "is": "a metal with a share of the trapped electrons", "neighbours": "O at 1.85, 1.85 and 1.97 Å; nearest metal Ga at 2.51 Å", "from_the_defect_Å": 1.62, "in_the_perfect_film": "O at 1.80, 1.81, 1.85 and 1.90 Å; nearest metal Zn at 3.09 Å", "moved_from_there_Å": 0.31, "s_electrons_gained_in_r²SCAN": 0.09, "initial-state_shift_in_r²SCAN_eV": -0.48, "of_which_the_change_from_the_perfect_film_eV": -0.2, "shift_with_the_hole_eV": {"r²SCAN": -0.94, "LAK": -0.98, "HSE06": -0.99}}], "other_atoms_within_4_Å": {"columns": "the atom (and its neighbours), its distance from the defect in Å, its initial-state shift in r²SCAN, and the change in that from the perfect film, in eV", "rows": ["Ga 18 (4 O, was 5 O) 2.12 0.51 0.40", "O 152 (Ga3) 2.13 0.03 0.45", "O 167 (Ga2Zn) 2.45 -0.54 0.13", "O 149 (Ga3) 2.69 0.68 0.17", "O 166 (Ga3) 2.79 0.00 -0.23", "Ga 37 (4 O) 2.83 -0.30 0.05", "O 89 (InGaZn) 2.86 -0.74 -0.29", "O 150 (Ga3) 2.96 0.22 0.00", "O 122 (InGa2) 2.96 0.04 0.12", "O 154 (InGaZn) 3.10 -0.05 0.16", "O 136 (Ga3) 3.18 0.20 0.15", "Ga 29 (4 O) 3.42 0.07 -0.30", "O 102 (Ga3) 3.56 0.34 0.14", "Ga 27 (4 O) 3.60 0.47 -0.04", "Ga 53 (5 O, was 4 O) 3.91 0.11 0.21", "Ga 15 (4 O) 3.93 0.02 0.01", "O 88 (InGa3) 3.99 0.31 0.20", "In 9 (5 O) 4.00 0.36 0.08"]}, "initial-state_shifts_in_r²SCAN_of_the_cell's_101_O": {"mean_change_from_the_perfect_film_of_the_12_within_4_Å_eV": 0.02, "greatest_eV": {"here": 1.32, "at_the_same_sites_in_the_perfect_film": 1.32}, "number_over_+0.8_eV": {"here": 1, "at_the_same_sites_in_the_perfect_film": 2}}, "mean_seconds_for_one_hole_on_16_vCPUs,_with_the_last_two_starting_from_r²SCAN's_orbitals": {"the start in PBEsol": 337, "r²SCAN": 499, "LAK": 453, "HSE06": 3221}, "run_times": ["r²SCAN ground state, with core levels and field gradients, in VASP, 2 runs (173 to 174 atoms): 453 to 592 s each on 16 vCPUs (AMD EPYC, Intel Xeon).", "single points with a core hole in r²SCAN, then LAK, then HSE06, in VASP, 3 runs (173 atoms): 3,826 to 5,721 s each on 16 vCPUs (AMD EPYC, Intel Xeon).", "LAK ground state, with core levels and field gradients, in VASP (173 atoms): 651 s on 16 vCPUs (AMD EPYC).", "HSE06 ground state, with core levels and field gradients, in VASP (173 atoms): 2,614 s on 16 vCPUs (AMD EPYC)."]}